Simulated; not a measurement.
{"formula": "Ba3Sn2S7", "space_group": "P2_1/c", "property": "effective masses", "method": {"name": "r²SCAN+rVV10 without spin–orbit coupling or phonons, as the bare bands' conductivity masses, averaged over each edge's carriers at 300 K", "program": "The DFT code and BoltzTraP2 26.3.1", "known_error": "In our tests against HSE06 with spin–orbit coupling, r²SCAN's mean masses were 8% off for the electrons of 12 semiconductors and 13% off for the holes of nine, which were mostly too light."}, "notes": ["A carrier's mass is the harmonic mean over directions.", "The distance to the next band is the least at one k-point, among the states within 0.1 eV of the edge.", "Spin–orbit coupling on its heavy atoms can change the masses markedly.", "Coordinates of k are in the reciprocal axes of the conventional cell.", "The remaining notes are on the crystal's structure and ground state.", "The gap in r²SCAN+rVV10 is typically 20 to 30% too narrow, by our tests."], "caution": "Some of these results are doubtful; see the notes after them.", "values": {"electron_mass_mₑ": 1.3, "electron_masses_by_direction_mₑ": {"along b": 0.83, "at 2° from a": 1.2, "at 2° from the normal to the ab plane": 4.8}, "electron_density_of_states_mass_mₑ": 2.3, "effective_density_of_conduction_states_at_300_K_per_cm3": 8.7e+19, "conduction_bottom_at": "near k = (0, 0.42, 0)", "distance_to_the_next_conduction_band_eV": 0.0, "hole_mass_mₑ": 2.8, "hole_masses_by_direction_mₑ": {"along b": 1.6, "at 18° from a": 3.5, "at 18° from the normal to the ab plane": 6.4}, "hole_density_of_states_mass_mₑ": 3.7, "effective_density_of_valence_states_at_300_K_per_cm3": 1.8e+20, "valence_top_at": "Γ", "distance_to_the_next_valence_band_eV": 0.0}, "structure": {"cell": {"a": 11.081, "b": 6.77, "c": 18.745, "beta": 100.89}, "sites": [["Ba", "4e", 0.0115, 0.2204, 0.1079], ["Ba", "4e", 0.2416, 0.2227, 0.8342], ["Ba", "4e", 0.4411, 0.2289, 0.6103], ["Sn", "4e", 0.2247, 0.7018, 0.1957], ["Sn", "4e", 0.2945, 0.7021, 0.5032], ["S", "4e", 0.0453, 0.5623, 0.23], ["S", "4e", 0.1733, 0.5802, 0.0667], ["S", "4e", 0.1813, 0.1003, 0.989], ["S", "4e", 0.2524, 0.047, 0.1924], ["S", "4e", 0.2674, 0.6805, 0.8816], ["S", "4e", 0.4059, 0.5297, 0.2467], ["S", "4e", 0.5, 0.7256, 0.5614]], "relaxed_in": "r²SCAN+rVV10", "starting_structure": "a measured one from the Crystallography Open Database"}, "ground_state": {"method": "r²SCAN+rVV10", "program": "dft", "energy_above_hull_meV_per_atom": 9, "magnetic_order": "none"}, "notes_on_the_results": {"notes": ["HSE06 puts the conduction bottom at Γ, so the electrons' masses may differ from these."]}, "run_times": {"this_property": ["r²SCAN+rVV10 single point with band energies, 7 runs (48 atoms, 8 k-points): from 14 s (bands at 2 k-points) to 3.7 min (bands at 320 k-points) on 16 vCPUs (AMD EPYC), summing to 15 min.", "BoltzTraP2, band interpolation and Boltzmann transport (48 atoms, 18 bands, 504 irreducible k-points): 8 s on 4 vCPUs (AMD EPYC).", "Together these used 4.0 vCPU-hours."]}}